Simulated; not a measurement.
{"material": "ZnS with Ca on 25% of the cation sites, stress-free", "wanted": "its permittivity, stiffness and piezoelectric constants", "series": ["ZnS with 12 X on cation sites, in a cell of 48 formula units, stress-free: the element X changes", "ZnS with n Ca on cation sites, in a cell of 48 formula units, stress-free: the number n changes"], "method": "Plane-wave PAW DFT in our DFT code, at 0 K, in a neutral periodic cell of 48 formula units, Zn36Ca12S48, with a smooth cutoff centred at 570 eV (510 in HSE06). Structures were searched with the learned potential PET-MAD, and relaxed on the forces of r²SCAN+rVV10. The cations are in one fixed quasi-random arrangement. The cell's a and c are relaxed, and it keeps its hexagonal shape. Values in r²SCAN, PBEsol, LDA and HSE06 are each relaxed again in that functional, on its own lattice. Gaps are between the last filled and the first empty level on four k-points that include Γ, after a search for lower electronic states. Optical permittivities and Born charges are by perturbation theory, on k-points that our DFT code refines. The ions' harmonic response, the stiffness and the Berry phases are by finite differences on a shifted 2×2×2 k-mesh, and in HSE06 on those four points.", "definitions": "Permittivities are relative and at fixed strain, stiffnesses are at fixed field, and piezoelectric constants are the proper ones. All are those of one domain, with no part from moving walls, hopping defects or a change of phase. Axis 3 is c, from a cation to the anion that it bonds along c, and the tensors are averaged about it. d33f = e33/C33 and e31f = e31 − e33·C13/C33 are a clamped film's, kt² = e33²/(e33² + ε₀·ε33·C33), and the sound speed is the longitudinal one at open circuit. The effective polar frequency is that at which one vibration with all the Born charges' strength would give the ions' part of the permittivity. The shifts are means along axis 3, for a field or a strain along it, and linearity is tested only there. Coordinations are Hoppe's effective ones.", "known_errors": ["Mean errors of r²SCAN+rVV10 against measurements at room temperature, with marks that were set beforehand: undoped wurtzites' stiffness, 5% on 15 values (mark 10%); undoped wurtzites' piezoelectric constants, 17% on 6 values (mark 20%); undoped wurtzites' static permittivity, 8% on 5 values (mark 15%); d33 in wurtzite alloys other than AlScN, 57% on 4 values (mark 30%), which misses; their gain in d33, 37% on 6 changes with doping (mark 50%); wurtzites' optical permittivity, 12% on 11 values (mark 10%) and 37% on 5 changes with doping (mark 50%), which misses.", "Most alloys' measured values are films' or resonators', and laboratories differ by up to about half, so that error may not all be the method's. Strained films, GaN's piezoelectric constants and hosts other than AlN, GaN and ZnO weren't checked against measurements.", "Against denser k-meshes, in three alloys, the semilocal permittivities, stiffnesses and e33 moved by 0.2% at most, and the shears' e by under 2%.", "In 8 polar cells VASP, along our DFT code's patterns of shifts, differed on average by 12.6% in the ions' part of ε33, 1.2% in e33 and 0.3% in C33.", "In 12 nitride alloys, the standard deviation between two or three quasi-random arrangements was 0 to 8% in e33, 1 to 12% in d33f and 0 to 5% in ε33."], "doubts": ["Some of these results are doubtful; see the notes after them."], "phases": {"wurtzite": {"static_permittivity_33": {"r²SCAN+rVV10": 10.31, "r²SCAN": 10.09, "PBEsol": 11.01, "LDA": 11.01, "HSE06": 9.6}, "static_permittivity_11": {"r²SCAN+rVV10": 8.99, "r²SCAN": 8.83, "PBEsol": 9.55, "LDA": 9.47, "HSE06": 8.33}, "optical_permittivity_33": {"r²SCAN+rVV10": 5.14, "r²SCAN": 5.04, "PBEsol": 5.72, "LDA": 5.89, "HSE06": 4.75}, "optical_permittivity_11": {"r²SCAN+rVV10": 5.05, "r²SCAN": 4.96, "PBEsol": 5.59, "LDA": 5.76, "HSE06": 4.67}, "e33_C_per_m2": {"r²SCAN+rVV10": 0.72, "r²SCAN": 0.84, "PBEsol": 0.7, "LDA": 0.67, "HSE06": 0.87}, "e31_C_per_m2": {"r²SCAN+rVV10": -0.43, "r²SCAN": -0.33, "PBEsol": -0.41, "LDA": -0.42, "HSE06": -0.21}, "e15_C_per_m2": {"r²SCAN+rVV10": -0.25, "r²SCAN": -0.22, "PBEsol": -0.24, "LDA": -0.23, "HSE06": -0.17}, "d33_pm_per_V": {"r²SCAN+rVV10": 17.1, "r²SCAN": 21.7, "PBEsol": 17.1, "LDA": 14.4, "HSE06": 22.0}, "d31_pm_per_V": {"r²SCAN+rVV10": -9.2, "r²SCAN": -10.6, "PBEsol": -9.1, "LDA": -7.4, "HSE06": -8.6}, "d15_pm_per_V": {"r²SCAN+rVV10": -13.2, "r²SCAN": -11.9, "PBEsol": -12.9, "LDA": -11.6, "HSE06": -8.4}, "d33f_pm_per_V": {"r²SCAN+rVV10": 8.73, "r²SCAN": 11.3, "PBEsol": 9.1, "LDA": 7.9, "HSE06": 12.05}, "e31f_C_per_m2": {"r²SCAN+rVV10": -0.76, "r²SCAN": -0.74, "PBEsol": -0.72, "LDA": -0.71, "HSE06": -0.72}, "thickness_coupling_kt2_percent": {"r²SCAN+rVV10": 6.5, "r²SCAN": 9.6, "PBEsol": 6.1, "LDA": 5.1, "HSE06": 11.0}, "C33_GPa": {"r²SCAN+rVV10": 83, "r²SCAN": 74, "PBEsol": 77, "LDA": 85, "HSE06": 73}, "C11_GPa": {"r²SCAN+rVV10": 75, "r²SCAN": 71, "PBEsol": 72, "LDA": 82, "HSE06": 85}, "C12_GPa": {"r²SCAN+rVV10": 41, "r²SCAN": 36, "PBEsol": 37, "LDA": 47, "HSE06": 47}, "C13_GPa": {"r²SCAN+rVV10": 37, "r²SCAN": 37, "PBEsol": 34, "LDA": 37, "HSE06": 42}, "C44_GPa": {"r²SCAN+rVV10": 19, "r²SCAN": 19, "PBEsol": 18, "LDA": 20, "HSE06": 20}, "sound_speed_along_c_km_per_s": {"r²SCAN+rVV10": 4.99, "r²SCAN": 4.86, "PBEsol": 4.78, "LDA": 4.9, "HSE06": 4.89}, "gap_eV": {"r²SCAN+rVV10": 2.77, "r²SCAN": 2.79, "PBEsol": 2.22, "LDA": 2.22, "HSE06": 3.37}, "lattice_constants_A": {"r²SCAN+rVV10": [3.964, 6.275], "r²SCAN": [3.989, 6.309], "PBEsol": [3.948, 6.264], "LDA": [3.897, 6.182], "HSE06": [4.015, 6.357]}, "what_explains_them_in_r²SCAN+rVV10": {"c_over_a": 1.583, "mean_u": 0.3842, "least_and_most_buckling_of_a_column_A": [0.37, 0.86], "volume_per_cation_site_A3": 42.7, "density_g_per_cm3": 3.543, "by_element": {"Zn": {"coordination": 4.0, "bond_A": 2.344, "bader_charge_e": 0.96, "born_charge_11_33_e": [1.96, 2.0], "shift_against_S_pm_per_MV_per_cm": 0.38, "shift_against_S_pm_per_percent_of_strain": 0.58}, "Ca": {"coordination": 4.3, "bond_A": 2.701, "bader_charge_e": 1.51, "born_charge_11_33_e": [2.19, 2.41], "shift_against_S_pm_per_MV_per_cm": 1.06, "shift_against_S_pm_per_percent_of_strain": 3.95}, "S": {"coordination": 3.6, "bond_A": 2.386, "bader_charge_e": -1.1, "born_charge_11_33_e": [-2.01, -2.1]}}, "largest_shear_stress_that_the_held_shape_leaves_GPa": 0.4, "effective_polar_frequency_11_33_per_cm": [244, 223], "ions'_part_of_the_permittivity_33": {"linear": 5.17, "between fields of ±1 MV/cm": 5.17}, "with_the_ions_clamped": {"e33_C_per_m2": -0.55, "C33_GPa": 150}, "ions'_part_of_e33_C_per_m2": {"linear": 1.27, "between strains of ±0.5%": 1.27}}}}, "changes": {"from": "ZnS, stress-free", "the wurtzite phase's static permittivity along c": {"r²SCAN+rVV10": 1.68, "r²SCAN": 1.33, "PBEsol": 1.81, "LDA": 2.02, "HSE06": 0.99, "methods_agree_on_the_sign": "yes"}, "the wurtzite phase's e33, in C/m²": {"r²SCAN+rVV10": 0.51, "r²SCAN": 0.68, "PBEsol": 0.53, "LDA": 0.48, "HSE06": 0.71, "methods_agree_on_the_sign": "yes"}, "the wurtzite phase's d33 with its plane clamped, in pm/V": {"r²SCAN+rVV10": 7.38, "r²SCAN": 10.24, "PBEsol": 7.97, "LDA": 6.73, "HSE06": 10.97, "methods_agree_on_the_sign": "yes"}, "the wurtzite phase's thickness coupling kt², in %": {"r²SCAN+rVV10": 6.1, "r²SCAN": 9.4, "PBEsol": 5.9, "LDA": 4.8, "HSE06": 10.8, "methods_agree_on_the_sign": "yes"}, "the wurtzite phase's C33, in GPa": {"r²SCAN+rVV10": -72, "r²SCAN": -78, "PBEsol": -73, "LDA": -79, "HSE06": -70, "methods_agree_on_the_sign": "yes"}}, "r²SCAN+rVV10_structure_of_the_wurtzite_phase": {"cell_A": [[11.893, 0.0, 0.0], [0.0, 13.733, 0.0], [0.0, 0.0, 12.549]], "fractional_positions": {"Zn": "0.0159 0.0160 0.0027; 0.1636 0.2565 0.0039; 0.9937 0.1641 0.2551; 0.1586 0.4074 0.2474; 0.9877 0.0021 0.5030; 0.1450 0.2551 0.5069; 0.9880 0.1702 0.7536; 0.1543 0.4153 0.7531; 0.0008 0.4968 0.9994; 0.0017 0.6807 0.2567; 0.1481 0.9227 0.2659; 0.9873 0.4996 0.5047; 0.1580 0.7499 0.5124; 0.9857 0.6602 0.7457; 0.1640 0.9219 0.7398; 0.3186 0.1760 0.2706; 0.5052 0.3912 0.2729; 0.5103 0.2370 0.5042; 0.3283 0.4965 0.0093; 0.4963 0.7512 0.0017; 0.5151 0.9224 0.2675; 0.5081 0.7453 0.5018; 0.5093 0.9058 0.7415; 0.8338 0.2480 0.0009; 0.6707 0.1532 0.2634; 0.6824 0.9950 0.5131; 0.8328 0.2489 0.5063; 0.6755 0.1606 0.7504; 0.8393 0.4151 0.7580; 0.6622 0.5080 0.9841; 0.8389 0.7449 0.0071; 0.8351 0.9215 0.2526; 0.6840 0.5037 0.5125; 0.8325 0.7482 0.4975; 0.6818 0.6715 0.7557; 0.8531 0.9109 0.7478", "Ca": "0.1295 0.7822 0.9623; 0.3625 0.0223 0.0338; 0.5254 0.2986 0.0241; 0.3341 0.9995 0.4661; 0.3088 0.1407 0.7608; 0.5005 0.4053 0.7049; 0.3092 0.6684 0.2156; 0.3237 0.4965 0.4582; 0.3396 0.6556 0.7645; 0.6953 0.9864 0.9741; 0.8488 0.4146 0.2360; 0.6566 0.6564 0.2304", "S": "0.9966 0.0066 0.1893; 0.1554 0.2454 0.1922; 0.9917 0.1634 0.4415; 0.1281 0.4066 0.4290; 0.0006 0.0085 0.6881; 0.1405 0.2565 0.6906; 0.9990 0.1764 0.9409; 0.1638 0.4197 0.9418; 0.0295 0.5217 0.1813; 0.1345 0.7790 0.1784; 0.9978 0.6633 0.4436; 0.1360 0.9079 0.4478; 0.9951 0.4986 0.6909; 0.1471 0.7537 0.7054; 0.9721 0.6471 0.9290; 0.1823 0.9695 0.9205; 0.3278 0.0040 0.2429; 0.4990 0.2295 0.2224; 0.3231 0.1977 0.4533; 0.5272 0.4058 0.4586; 0.3395 0.9641 0.6752; 0.5059 0.2127 0.6858; 0.3398 0.2035 0.9595; 0.4901 0.4617 0.9121; 0.3392 0.4680 0.2041; 0.4916 0.7757 0.1841; 0.3293 0.6929 0.4397; 0.5320 0.9066 0.4479; 0.3025 0.4878 0.6693; 0.5231 0.7448 0.6870; 0.3227 0.6669 0.9813; 0.4992 0.9031 0.9255; 0.6693 0.9979 0.1917; 0.8278 0.2286 0.1867; 0.6752 0.1566 0.4491; 0.8307 0.4118 0.4492; 0.6825 0.9920 0.7031; 0.8291 0.2526 0.6930; 0.6742 0.1756 0.9344; 0.8307 0.4151 0.9485; 0.6429 0.4683 0.1687; 0.8409 0.7591 0.1908; 0.6710 0.6602 0.4445; 0.8351 0.9126 0.4399; 0.6910 0.5108 0.6973; 0.8366 0.7527 0.6845; 0.6680 0.6753 0.9479; 0.8910 0.8964 0.9317"}}, "notes_on_the_results": {"doubts": ["The wurtzite phase's softest strain has a modulus of 15 GPa in r²SCAN+rVV10, 15 GPa in r²SCAN, 15 GPa in PBEsol, 16 GPa in LDA and 18 GPa in HSE06, so the constants d that involve it are uncertain."]}, "run_times": ["one phase's search with PET-MAD, and its r²SCAN+rVV10 relaxations in our DFT code, 2 runs (96 atoms): 124 to 363 s each on 8 vCPUs (AMD EPYC, Intel Xeon).", "r²SCAN+rVV10 relaxations and responses to fields and strains, for 1 phase, in our DFT code (96 atoms): 7,595 s on 16 vCPUs (Intel Xeon).", "the phases relaxed again in r²SCAN, in our DFT code, with steps from PET-MAD (96 atoms): 113 s on 8 vCPUs (Intel Xeon).", "r²SCAN relaxations and responses to fields and strains, for 1 phase, in our DFT code (96 atoms): 5,749 s on 16 vCPUs (Intel Xeon).", "the phases relaxed again in PBEsol, in our DFT code, with steps from PET-MAD (96 atoms): 84 s on 8 vCPUs (Intel Xeon).", "PBEsol relaxations and responses to fields and strains, for 1 phase, in our DFT code (96 atoms): 6,373 s on 16 vCPUs (AMD EPYC).", "the phases relaxed again in LDA, in our DFT code, with steps from PET-MAD (96 atoms): 60 s on 8 vCPUs (AMD EPYC).", "LDA relaxations and responses to fields and strains, for 1 phase, in our DFT code (96 atoms): 2,163 s on 16 vCPUs (AMD EPYC).", "HSE06 relaxations and responses to fields and strains, for 1 phase, in our DFT code (96 atoms): 408 s on one H100."]}